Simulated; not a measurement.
{"formula": "BaH2P2O6·2H2O", "space_group": "C222_1", "property": "spin–orbit splittings at the band edges", "method": {"name": "r²SCAN with spin–orbit coupling", "program": "dft", "known_error": "In our tests on 11 semiconductors with no atom heavier than tellurium, r²SCAN's split-off energies were typically 5% under the measured ones (in Carrier and Wei, arXiv:cond-mat/0403409), while its gaps are usually too narrow, and its spin splittings have had only one test against measurement (Sakano et al., arXiv:1205.3005)."}, "notes": ["The bands, and so the gap, were made self-consistent with spin–orbit coupling, with no atom moved.", "Coordinates of k are in the reciprocal axes of the conventional cell.", "The remaining notes are on the crystal's structure and ground state.", "The gap in r²SCAN is typically 20 to 30% too narrow, by our tests."], "structure": {"cell": {"a": 6.174, "b": 9.141, "c": 12.957}, "sites": [["Ba", "4a", 0.0887, 0, 0], ["H", "8c", 0.0417, 0.3465, 0.9343], ["H", "8c", 0.0735, 0.3576, 0.0507], ["H", "8c", 0.2477, 0.2583, 0.755], ["P", "8c", 0.1764, 0.476, 0.2429], ["O", "8c", 0.0184, 0.3104, 0.5014], ["O", "8c", 0.2315, 0.4787, 0.1292], ["O", "8c", 0.2446, 0.1033, 0.1921], ["O", "8c", 0.2389, 0.1655, 0.7993]], "relaxed_in": "r²SCAN", "starting_structure": "a calculated one from the Open Quantum Materials Database"}, "values": {"r²SCAN_gap_without_the_coupling_eV": 6.06, "r²SCAN_gap_with_the_coupling_eV": 6.06, "valence_top_at": "zone-boundary point k = (0.5, 0.5, 0)", "conduction_bottom_at": "Γ", "valence_spin_splitting_meV": 0, "valence_spin_splitting_coefficient_α_eV_Å": "under 0.05", "conduction_spin_splitting_meV": 0, "conduction_spin_splitting_coefficient_α_eV_Å": "under 0.05"}, "ground_state": {"method": "r²SCAN", "program": "dft", "energy_above_hull_meV_per_atom": 49, "magnetic_order": "none"}, "notes_on_the_results": {"notes": ["Without the coupling, neither edge is a threefold level that lies clear of the other bands, so no split-off energy is given.", "Spins at the valence edge: the band's two branches lie within 1 meV of each other. Near the zone-boundary point k = (0.5, 0.5, 0) they have no splitting that is linear in k, or one with a coefficient under 0.05 eV Å.", "Spins at the conduction edge: the band's two branches lie within 1 meV of each other. Near Γ they have no splitting that is linear in k, or one with a coefficient under 0.05 eV Å."]}, "run_times": {"this_property": ["r²SCAN+SOC single point with band energies (34 atoms, 24 k-points, with a search for the band edges over many further k-points): 2.6 min on 16 vCPUs (Intel Xeon)."]}}